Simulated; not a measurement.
{"formula": "TmMo6S8", "space_group": "R-3", "property": "core-level binding energy in X-ray photoemission", "of": {"line": "Mo 3d5/2"}, "method": {"name": "HSE06 without the valence electrons' spin–orbit coupling, with a core electron lifted to the Fermi level on one atom in a supercell of 30 atoms, and the valence electrons relaxed (ΔSCF)", "program": "our DFT code", "known_error": "In our tests without moments, this calculation in HSE06 put 15 measured lines of elements past Ti too low by 0.4 to 2.8 eV, so only differences between one element's crystals should be set against measurements."}, "notes": ["The energies are the calculation's own, with no measured line to set their scale. In the supercell, our DFT code's search for a lower state of the electrons was off. Satellites, vibrations and surfaces are left out.", "The remaining notes are on the crystal's structure and ground state.", "Tm is calculated as trivalent, with its 4f electrons held in the core, so their moment and levels are left out. Its PAW file is pslibrary's, regenerated with an added f projector that was set by agreement with VASP."], "values": {"binding_energy_from_the_fermi_level_eV": 226.21, "counted_from": "the Fermi level"}, "structure": {"cell": {"a": 9.117, "c": 11.253}, "sites": [["Tm", "3a", 0, 0, 0], ["Mo", "18f", 0.0186, 0.1761, 0.4018], ["S", "6c", 0, 0, 0.2364], ["S", "18f", 0.0034, 0.6213, 0.7486]], "relaxed_in": "r²SCAN", "starting_structure": "a calculated one from the Materials Project"}, "ground_state": {"method": "r²SCAN", "program": "our DFT code", "energy_above_hull_meV_per_atom": 0, "magnetic_order_without_4f_moments": "none"}, "notes_on_the_results": {"notes": ["The same calculation in plain r²SCAN gives 227.94 eV. Part of that difference is the core's own, and alike in all of the element's crystals.", "The remaining notes are on the crystal's structure and ground state.", "The ground state's Fermi level lies about 0.2 eV below a gap of about 1.1 eV, with 1 hole between them for every 15 atoms."]}, "run_times": {"this_property": ["Our DFT code, HSE06 single point (15 atoms, 100 k-points): 3.0 min on 16 vCPUs (AMD EPYC).", "Our DFT code, HSE06 ΔSCF core-level binding energy from a ground state and a spin-polarised core-hole run (30 atoms, 50 k-points): 60 min on 32 vCPUs (Intel Xeon).", "Our DFT code, r²SCAN single point (15 atoms, 100 k-points): 11 s on 4 vCPUs (AMD EPYC).", "Our DFT code, r²SCAN ΔSCF core-level binding energy from a ground state and a spin-polarised core-hole run (30 atoms, 50 k-points): 1.8 min on 16 vCPUs (AMD EPYC).", "Together these used 33 vCPU-hours."]}}